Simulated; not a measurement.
{"formula": "CaC2", "space_group": "I4/mmm", "property": "relaxed structure and ground state", "method": {"name": "r²SCAN", "program": "ABINIT 10.8.3", "in_general": "The crystal is relaxed with density functional theory in ABINIT, a plane-wave PAW code, using r²SCAN, a meta-GGA functional, with spin. DFT starts from a learned potential's guess (PET-MAD or PET-OMat) where that lies near the starting structure, and from the starting structure too where the guess goes far. A few collinear magnetic orders are tried wherever a moment survives, and the relaxation keeps the starting symmetry unless such an order lowers it. All this is at 0 K, for perfectly ordered crystals, without zero-point energy, spin–orbit coupling, a Hubbard U or long-range dispersion forces. ABINIT's PAW files are the JTH set, which was made with PBE."}, "values": {"volume_Å3_per_atom": 16.11, "density_g_per_cm3": 2.2, "formation_energy_eV_per_atom": -0.126, "band_gap_eV": 1.68, "least_direct_gap_eV": 2.73, "magnetic_order": "none"}, "structure": {"cell": {"a": 3.886, "c": 6.398}, "sites": [["Ca", "2a", 0, 0, 0], ["C", "4e", 0, 0, 0.402]], "relaxed_in": "r²SCAN", "starting_structure": "a calculated one from the Materials Project", "before_relaxation": {"space_group": "I4/mmm", "cell": {"a": 3.869, "c": 6.404}, "sites": [["Ca", "2a", 0, 0, 0], ["C", "4e", 0, 0, 0.4021]]}}, "notes_on_the_results": {"notes": ["Relaxed CaC₂: space group I4/mmm, 3 atoms in the primitive cell, 16.11 Å³ per atom, 2.20 g/cm³", "Neighbours: Ca has 10 C (2 at 2.57 and 8 at 2.82 Å). C has 1 C at 1.25 Å and 5 Ca (1 at 2.57 and 4 at 2.82 Å). The shortest Ca–Ca distance is 3.89 Å.", "Formation energy: −0.126 eV per atom, from fcc Ca (space group Fm-3m) and graphite (space group P6_3/mmc).", "Magnetism: no moments survive from a start with parallel spins.", "Band gap (r²SCAN): 1.68 eV, indirect, from a point near k = (0, 0, 0.92) to the zone-boundary point k = (0.5, 0.5, 0). The least direct gap is 2.73 eV, at the zone-boundary point k = (0.5, 0.5, 0). Here k is in the reciprocal axes of the conventional cell."]}, "run_times": {"this_calculation": ["ABINIT, r²SCAN single point, 2 runs (3 atoms): 24 s (432 k-points) and 30 s (5×5×5 k-mesh, spin-polarised, light settings) on 16 vCPUs (Intel Xeon).", "The learned potential PET-OMat, finite-difference Hessian to precondition DFT's relaxation (3 atoms): 9 s on 4 vCPUs (AMD EPYC).", "ABINIT, r²SCAN relaxation (3 atoms, 5×5×5 k-mesh, 3 steps): 50 s on 16 vCPUs (Intel Xeon).", "ABINIT, r²SCAN single point with band energies (3 atoms, 200 k-points, bands at 119 k-points): 30 s on 16 vCPUs (Intel Xeon).", "Together these used 36 vCPU-minutes."]}}